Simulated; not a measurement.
{"formula": "La3CTe2", "space_group": "C2/c", "property": "orbital make-up of the electronic states", "method": {"name": "r²SCAN+rVV10, with Löwdin's projections of the states", "program": "our DFT code", "known_error": "In our tests on 61 crystals, our DFT code and VASP agreed within 0.05 eV on a centre and 1 point on a share nine times in ten, but another choice of orbitals often changes a share by 10 to 60% of itself, and typically moves a centre by 0.1 eV, or by 0.3 for an early metal's d and 0.7 for a metal's p."}, "notes": ["Our DFT code projects the states on free atoms' orbitals, made orthogonal by Löwdin's method, and our own script averages over energy, so counts and shares are approximate.", "A shell's centre is the mean energy of the middle 80% of its filled states, over all its element's atoms, and its marks are the means around their 10% and 90% points. Its count includes its share of the bonds, so a formally empty shell has one too.", "Energies are from the Fermi level, and states are counted down to −12 eV, or −17 for La 5d, C 2p, Te 5s and Te 5p. A shell may have gaps between its marks, so its centre is a mean and needn't be a level. Weight in a distant band can pull a mark far out, and the centre too.", "Densities of states are of both spins, and are converged to about 5%, except beside narrow peaks and in dips. Those at the Fermi level are averaged over about 0.1 eV, so beside a steep edge they take in its tail.", "The rest of the states lies in shells that aren't named, such as most elements' outer s, or in no orbital, as between the atoms. Most metals' empty p shells aren't projected on, so their neighbours' counts and shares take in part of that weight.", "The d shell of La is wide enough to take in part of the neighbours' states, so its weight in the filled states and at the Fermi level can be too high.", "The f shell of La is empty in the free atom, so its count is mixed in from other states, and its weight in the filled states and at the Fermi level depends much on the projection.", "These states are calculated without spin–orbit coupling, which would split Te 5p."], "structure": {"cell": {"a": 14.189, "b": 6.369, "c": 8.227, "beta": 106.74}, "sites": [["La", "4e", 0, 0.0515, 0.25], ["La", "8f", 0.1295, 0.4986, 0.5659], ["C", "4e", 0, 0.4432, 0.25], ["Te", "8f", 0.1792, 0.0017, 0.0893]], "relaxed_in": "r²SCAN+rVV10", "starting_structure": "a calculated one from the Alexandria database"}, "values": {"filled_shells": {"La 5d": {"electrons_per_atom": 2.0, "centre_eV": null, "lower_mark_eV": null, "upper_mark_eV": -0.6}, "La 4f": {"electrons_per_atom": 0.2, "centre_eV": -2.2, "lower_mark_eV": -5.3, "upper_mark_eV": -0.5}, "C 2p": {"electrons_per_atom": 3.1, "centre_eV": -1.74, "lower_mark_eV": -2.3, "upper_mark_eV": -1.3}, "Te 5s": {"electrons_per_atom": 1.6, "centre_eV": -11.88, "lower_mark_eV": -12.2, "upper_mark_eV": -11.6}, "Te 5p": {"electrons_per_atom": 4.4, "centre_eV": -3.6, "lower_mark_eV": null, "upper_mark_eV": -2.5}}, "states_at_the_fermi_level_per_eV_per_atom": 0.43, "mean_states_per_eV_per_atom_in_ranges_from_the_fermi_level": {"−1.5 to 0 eV": 0.25, "−0.3 to 0 eV": 0.35, "0 to 0.3 eV": 0.54, "0 to 1.5 eV": 0.81}, "shares_at_the_fermi_level_percent": {"La 5d": 74, "La 4f": 10, "C 2p": 5, "Te 5p": 5, "the rest": 5}, "states_at_the_fermi_level_per_eV_per_atom_of_its_element": {"La 5d": 0.64, "La 4f": 0.085, "C 2p": 0.14, "Te 5s": 0.006, "Te 5p": 0.068}}, "ground_state": {"method": "r²SCAN+rVV10", "program": "our DFT code", "energy_above_hull_meV_per_atom": 90, "magnetic_order": "none"}, "notes_on_the_results": {"notes": ["Part of La 5d lies far down, among the s bands, which pull its lower mark down to −8.5 eV, and can pull its centre too, which comes out at −2.95 eV, so neither is given as a value.", "Part of Te 5p lies far down, among the s bands, which pull its lower mark down to −4.6 eV, so that isn't given as a value.", "Within 1.5 eV of the Fermi level the density of states, per eV and atom and averaged over about 0.1 eV, is highest (1.51) at the upper end of that range. Unaveraged, it is under 0.002, as in a gap or a very light band, from about −1.07 to −0.87 eV."]}, "run_times": {"this_property": ["Our DFT code, r²SCAN+rVV10 single point with density of states (12 atoms, 180 k-points, 1,296-point k-mesh for the density of states): 80 s on 16 vCPUs (AMD EPYC)."]}}